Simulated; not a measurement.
{"formula": "Ba7MnFe6F34", "space_group": "C2/m", "property": "effective masses", "method": {"name": "r²SCAN+U without spin–orbit coupling or phonons, as the bare bands' conductivity masses, averaged over each edge's carriers at 300 K", "program": "The DFT code and BoltzTraP2 26.3.1"}, "notes": ["A carrier's mass is the harmonic mean over directions.", "The distance to the next band is the least at one k-point, among the states within 0.1 eV of the edge.", "A density-of-states mass is that of one band with both spins which would hold as many carriers.", "The moments are held in their order, which a real crystal may have lost at 300 K. Another order, even of nearly the same energy, can halve or double a heavy mass.", "Values are capped at 50 mₑ. A heavier mass is only rough, and the interpolation's noise can make it far too light.", "These masses can depend strongly on the U, and with the same U two codes differed by a quarter in one of our tests. Real carriers in such a crystal may hop as small polarons, which are left out.", "Coordinates of k are in the reciprocal axes of the conventional cell.", "The remaining notes are on the crystal's structure and ground state.", "In our tests on five chlorides and bromides, the gap in r²SCAN with a U was up to 1.5 eV too narrow. We have tested no fluoride, whose gap may be several eV too narrow.", "r²SCAN+U can choose the wrong magnetic order, or give one to a crystal that really has none."], "caution": "Some of these results are doubtful; see the notes after them.", "values": {"electron_mass_mₑ": "over 50", "electron_masses_by_direction_mₑ": {"along b": "over 50", "across that direction": "over 50"}, "electron_density_of_states_mass_mₑ": 20, "effective_density_of_conduction_states_at_300_K_per_cm3": 2.2e+21, "conduction_bottom_at": "zone-boundary point k = (1, 0, 0)", "distance_to_the_next_conduction_band_of_its_spin_eV": 0.0, "distance_to_the_conduction_bottom_of_the_other_spin_eV": 0.1, "hole_mass_mₑ": "over 50", "hole_masses_by_direction_mₑ": {"along b": "over 50", "at 10° from the normal to the ab plane": "over 50", "at 10° from a": "over 50"}, "hole_density_of_states_mass_mₑ": 13, "effective_density_of_valence_states_at_300_K_per_cm3": 1.2e+21, "valence_top_at": "zone-boundary point k = (0.5, 0.5, −0.5)", "distance_to_the_next_valence_band_of_its_spin_eV": 0.79, "distance_to_the_valence_top_of_the_other_spin_eV": 2.05}, "structure": {"cell": {"a": 17.111, "b": 11.378, "c": 7.706, "beta": 102.04}, "sites": [["Ba", "2a", 0, 0, 0], ["Ba", "4i", 0.2636, 0, 0.131], ["Ba", "8j", 0.1415, 0.2991, 0.2956], ["Mn", "2d", 0, 0.5, 0.5], ["Fe", "4i", 0.1744, 0, 0.541], ["Fe", "8j", 0.1098, 0.2424, 0.7987], ["F", "4i", 0.1135, 0, 0.3019], ["F", "4i", 0.2521, 0, 0.7634], ["F", "4i", 0.4317, 0, 0.6865], ["F", "8j", 0.0005, 0.2056, 0.7969], ["F", "8j", 0.0846, 0.362, 0.611], ["F", "8j", 0.1086, 0.1233, 0.6105], ["F", "8j", 0.1201, 0.3689, 0.9659], ["F", "8j", 0.1338, 0.1303, 0.9956], ["F", "8j", 0.2215, 0.2603, 0.8042], ["F", "8j", 0.2392, 0.1181, 0.4558]], "relaxed_in": "r²SCAN+U (U = 1.7 eV on Mn and 2.5 eV on Fe)", "starting_structure": "a calculated one from the Materials Project"}, "ground_state": {"method": "r²SCAN+U", "program": "dft", "energy_above_hull_meV_per_atom": 0, "magnetic_order": "ferrimagnetic", "kind_of_order_is_decided_in_this_method": false}, "notes_on_the_results": {"notes": ["Electrons, whose edge lies at the zone-boundary point k = (1, 0, 0): 150 mₑ along b and over 3100 across that direction, with a harmonic mean of 410. Their density-of-states mass, that of one band with both spins which would hold as many carriers as all their valleys do, is 19.8 mₑ. At the edge's own wavevector, the next band of its spin lies 0.02 eV higher. Among the states within 0.1 eV of the edge, that vertical distance falls to zero. The other spin's edge lies about 0.10 eV higher.", "Holes, whose edge lies at the zone-boundary point k = (0.5, 0.5, −0.5): 1300 mₑ along b, 1500 at 10° from the normal to the ab plane and 4600 at 10° from a, with a harmonic mean of 1800. Their density-of-states mass, that of one band with both spins which would hold as many carriers as all their valleys do, is 13.1 mₑ. At the edge's own wavevector, the next band of its spin lies 0.80 eV lower. Among the states within 0.1 eV of the edge, that vertical distance falls to about 0.79 eV. The other spin's edge lies about 2.05 eV lower.", "HSE06 puts the conduction bottom at zone-boundary point k = (1, 0, −0.5), so the electrons' masses may differ from these.", "A check of the slopes at some points suggests that the interpolation makes the electrons about 9% too heavy.", "The remaining notes are on the crystal's structure and ground state.", "The magnetic order is undecided, since the lowest states are too close to rank with confidence."], "on_the_method": {"known_error": "We have no test on magnets or on bands as narrow as its electrons' and holes', whose masses depend strongly on the functional and the U, and whose real carriers often hop as small polarons."}}, "run_times": {"this_property": ["r²SCAN+U single point with band energies, 7 runs (48 atoms, 60 k-points, spin-polarised): from 44 s (bands at 2 k-points) to 4.8 min (bands at 160 k-points) on 16 vCPUs (AMD EPYC), summing to 20 min.", "BoltzTraP2, band interpolation and Boltzmann transport (48 atoms, 19 bands, 25 irreducible k-points): 6 s on 4 vCPUs (AMD EPYC).", "Together these used 5.3 vCPU-hours."]}}